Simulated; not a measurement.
{"formula": "KSnS4", "space_group": "P2_1/c", "property": "band gap", "method": {"name": "HSE06, without phonons or spin–orbit coupling, but for the values that name the coupling", "program": "dft", "known_error": "In our tests on 150 semiconductors to which it gave 1 to 4 eV, HSE06 missed the measured gap by 0.3 eV on average, and was up to about 1 eV too narrow in ionic ones."}, "notes": ["HSE06's band edges were sought on its k-mesh, at points where the ground state's bands lie at or near their edges, and where its own levels pointed to a narrower gap. So a place that symmetry doesn't fix is usually taken from those bands, and is only rough.", "The change that spin–orbit coupling makes to the gap is from HSE06 made self-consistent with it.", "Coordinates of k are in the reciprocal axes of the conventional cell."], "values": {"band_gap_eV": 2.31, "gap_type": "indirect", "valence_top_at": "zone-boundary point k = (0.5, 0, 0)", "conduction_bottom_at": "near k = (0.15, 0, 0.31)", "least_direct_gap_eV": 2.37, "least_direct_gap_at": "zone-boundary point k = (0.5, 0, 0)", "band_gap_with_spin_orbit_eV": 2.31, "least_direct_gap_with_spin_orbit_eV": 2.37}, "measured": ["Measured: band gap 2.16 eV (monoclinic).", "Measured: band gap 2.08 eV (monoclinic)."], "structure": {"cell": {"a": 9.532, "b": 10.031, "c": 14.329, "beta": 110.94}, "sites": [["K", "4e", 0.1269, 0.2274, 0.094], ["K", "4e", 0.3529, 0.6365, 0.203], ["Sn", "4e", 0.3088, 0.5001, 0.9045], ["Sn", "4e", 0.4861, 0.6729, 0.5162], ["S", "4e", 0.0024, 0.6434, 0.6935], ["S", "4e", 0.0388, 0.6563, 0.2307], ["S", "4e", 0.0427, 0.0573, 0.4028], ["S", "4e", 0.2108, 0.5671, 0.7171], ["S", "4e", 0.2415, 0.7249, 0.9649], ["S", "4e", 0.3456, 0.2287, 0.332], ["S", "4e", 0.4175, 0.0405, 0.0873], ["S", "4e", 0.4344, 0.1013, 0.5784]], "relaxed_in": "r²SCAN+rVV10", "starting_structure": "a calculated one from the Materials Project"}, "ground_state": {"method": "r²SCAN+rVV10", "program": "dft", "energy_above_hull_meV_per_atom": 0, "band_gap_eV": 1.69, "band_gap_with_spin_orbit_eV": 1.69, "magnetic_order": "none"}, "notes_on_the_results": {"notes": ["At their nearest, the two edges' k-points lie 0.24 Å⁻¹ apart."]}, "run_times": {"this_property": ["HSE06 single point with band energies, 2 runs (48 atoms, 4 k-points): 20 s (bands at 1 k-point) and 61 s (bands at 7 k-points) on 32 vCPUs.", "HSE06+SOC single point with band energies (48 atoms, 4 k-points, bands at 1 k-point): 1.9 min on 32 vCPUs (AMD EPYC).", "Together these used 1.7 vCPU-hours."]}}